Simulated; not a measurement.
{"subject": "A step of wet etching: the Si–O bond of SiF₃–OSiH₃, attacked in water by F⁻ with NH₄⁺, with 3 further water molecules", "context": "The cluster is a free molecule that stands for one site of SiO₂, with no lattice to hold it. The etchant is met in ammonium fluoride. Clusters and etchants are crossed systematically, so this needn't be a workable etch, and one step's rate isn't a film's etch rate.", "cluster_smiles": "F[Si:1](F)(F)[O:2][SiH3]", "etchant_smiles": "[F-:3].[NH4+]", "numbered_atoms": "1 is the centre, 2 leaves it, and 3 or an atom like it attacks. Protons on N, O, S and halogens are free to move, so the names are of the starting forms.", "total_charge": 0, "method": {"search": "A learned potential (OrbMol-v2), with a correction for the solvent that we fitted to DFT, searched at random for the complexes, intermediates and saddles, with protons passing directly or by way of the other molecules. It kept only paths on which the named etchant breaks the named bond, though a water may bind the centre too, and which leave the cluster's other bonds whole. So an attack by another of the molecules, on another bond or on a capping group may be faster. Most of that search ran on a quicker network that we taught to copy the potential, which then refined the lowest. All structures are closed shells, so no path by way of radicals, or of the solid's own electrons and holes, was searched.", "structures_and_vibrations": "B3LYP-D4 in PySCF, in a C-PCM continuum of water with SMD's radii (but at least 2 Å for metals), then converged the lowest candidates, followed each saddle downhill to both its ends by relaxations in short steps, and gave the vibrations, by differences of its forces. Its basis is def2-SVP on H to F, and def2-TZVP on heavier atoms without the main groups' f functions, with diffuse functions on N, chalcogens and halogens. Every structure, vibration and energy here is from DFT or beyond. ", "energies": "Final energies are single points by PySCF, in the def2-TZVPD basis with density fitting, in SMD's continuum of water at 25 °C, with SMD18's radii for Br and I and at least 2 Å for each metal. Elements past Kr have def2's scalar-relativistic core potentials, and there is no other relativity, no spin–orbit coupling and no counterpoise correction. The second continuum is C-PCM, with 1.2 times the van der Waals radii (1.32 Å for H, and at least 2.4 Å for metals) and no surface tensions. The values in a vacuum are on the same structures. There most ions with two or more negative charges don't bind their last electrons, which only the basis holds in. CCSD(T) is a composite estimate of its basis limit in a vacuum, with ωB97M-V's solvation energy added: Hartree–Fock in quadruple zeta, MP2's correlation extrapolated from triple and quadruple zeta (both by PySCF), and Psi4's DLPNO-CCSD(T) less its local MP2 in triple zeta, with its normal cut-offs, but for a tight one on pairs and looser ones on triples. The bases are jun-cc-pV(n+d)Z for H, B to F and Al to Cl, cc-pwCVnZ for the d block, and aug-cc-pwCVnZ less its highest diffuse shell for the heavier p block, with core potentials from Cu on. The d block's outer cores and the heavier p block's d shells are correlated, and other cores are frozen. On 14 small reactions of ours, the local approximation was 0.014 eV (0.6% of their mean size) from canonical CCSD(T) on average, and at most 0.04 eV (3%), and bound every complex a little too weakly.", "charges_and_bond_orders": "Charges, Wiberg's bond orders (both in intrinsic atomic orbitals) and frontier levels are ωB97M-V's in SMD. Atoms are numbered by their lines in that point's own structure, and angles are in degrees.", "free_energies": "A free energy adds to each method's energy the zero-point and thermal terms of a rigid rotor and harmonic oscillator, with Grimme's free-rotor entropy for soft modes, at 1 mol/L. Each state is the lowest arrangement that was found for it, with no symmetry number or entropy of conformers, so values are for one bond. Changes of conformer and of hydrogen bonds, the moves of protons away from an intermediate's centre or within the reactants' and products' complexes, and a metal's uptake of water are all taken to be fast.", "barriers_and_rates": "The barrier is the largest rise in free energy along the path, from the separate reactants, their complex, or any intermediate that is reached before that rise's top. B3LYP-D4, with estimated thermal terms, judges which minima off the path are so reached. But where such a minimum seemed deep enough to raise the barrier, and its way in lay within about 30 kJ/mol of that top, ωB97M-V at 25 °C settles it for all methods. Every method's barrier is along the path that is lowest by ωB97M-V, which needn't be its own lowest. Rates are Eyring's, with no tunnelling or recrossing. The continuum is that of pure water at 25 °C at every temperature, which is a rough stand-in for a hot or concentrated bath, and its own entropy is counted in the energy. Bringing molecules together costs a gas's entropy here, so a barrier from the separate reactants probably grows too fast with temperature, by roughly 15 kJ/mol in 100 K, and these rates give no reliable activation energy."}, "known_errors": "These calculations missed their check against measurements, in every method. On 31 measured rates of molecules in water, ωB97M-V's barriers are 13 kJ/mol (17%) off on average, which is over a hundredfold in rate. It orders 49 of 53 clearly different pairs of molecules' rates rightly, but its differences are about as far off as the measured ones are large. Against 19 etch rates of Si, Ge and their compounds, each taken as one site's barrier, it's 27 kJ/mol (30%) off, and orders only 16 of 21 clear pairs rightly, so it doesn't predict selectivities. Its 22 activation energies are 30 kJ/mol (51%) too low on average. No molecule tested an oxidation, fluoride's attack on Si, or any bond of Si or Ge but Si–O, and nothing tested HfO₂, ZrO₂, a low-k film or any III–V compound but AlN. For Si–O bonds, ωB97M-V's barriers are 13 kJ/mol (19%) too high on average for four methylsiloxanes with H₃O⁺ and OH⁻, but 30 (30%) too low against six etch rates of silica. In our own tests, three new searches in place of the one, with an earlier and less thorough way of following them up, moved 102 barriers by 4 kJ/mol (6%) on average, 13 of them by over 10, and by at most 26. Converging and vibrating the structures again in a triple-zeta basis on every atom moved 21 smaller cases' barriers by 1.2 kJ/mol (1.4%) on average, and by at most 4. The forces leave out the grid's response. Adding it, on a finer grid, moved 34 structures' free energies by 0.3 kJ/mol on average (0.4% of a typical barrier), and by at most 3.", "separate_reactants": {"about": "The zero of every level is the cluster alone at 1 mol/L, and the etchant together with its waters at 1 mol/L, each in the continuum. That leaves out the coming together of F⁻ and NH₄⁺ from a dilute bath, whose free energy is −6 kJ/mol by ωB97M-V at 1 mol/L, from three waters round each. The etchant's waters are arranged as in a further search, for forms with fewer hydrogen bonds, whose softer vibrations lower the free energy. ", "cluster": {"centre": "Si2", "centre's_charge": 2.16, "centre's_neighbours": [{"atoms": "Si2–O5", "group": "O(Si), which leaves", "length_ang": 1.569, "bond_order": 0.81, "charge": -1.02, "hydrogen_bonds_accepted": 0}, {"atoms": "Si2–F1", "group": "F", "length_ang": 1.585, "bond_order": 0.66, "charge": -0.57, "hydrogen_bonds_accepted": 0, "angle_from_the_leaving_atom": 112}, {"atoms": "Si2–F3", "group": "F", "length_ang": 1.586, "bond_order": 0.66, "charge": -0.57, "hydrogen_bonds_accepted": 0, "angle_from_the_leaving_atom": 112}, {"atoms": "Si2–F4", "group": "F", "length_ang": 1.586, "bond_order": 0.66, "charge": -0.57, "hydrogen_bonds_accepted": 0, "angle_from_the_leaving_atom": 112}], "highest_filled_eV": -11.712, "lowest_empty_eV": 0.612}, "etchant_with_its_waters": {"molecules": "F⁻ + NH₄⁺ + 3 H₂O", "highest_filled_eV": -11.274, "imaginary_modes_counted_as_real_per_cm": ["50i", "33i", "23i", "15i"]}}, "mechanism": "associative: the centre takes a new group, and the bond breaks afterwards", "lowest_path_found": [{"point": "held point 1", "what": "No lower saddle was found for this part, in which Si2–F7 forms. In its place this is the structure relaxed with Si2–F7 held apart, from which DFT falls to the bonded side when it's let go.", "force_left_on_that_bond_eV_per_ang": 0.13, "free_energy_at_25_C_kJ_per_mol": {"ωB97M-V": 35.6, "PBE0-D3(BJ)": 35.4, "r²SCAN-D4": 31.1, "LC-ωPBE-D3(BJ)": 39.0, "CCSD(T)": 40.6, "ωB97M-V in C-PCM": 35.9}, "energy_without_thermal_terms_by_ωB97M-V_kJ_per_mol": -35.7, "centre": "Si2", "centre's_charge": 2.13, "centre's_neighbours": [{"atoms": "Si2–O5", "group": "O(Si), which leaves", "length_ang": 1.574, "bond_order": 0.81, "charge": -1.01, "hydrogen_bonds_accepted": 0}, {"atoms": "Si2–F1", "group": "F", "length_ang": 1.585, "bond_order": 0.66, "charge": -0.56, "hydrogen_bonds_accepted": 0, "angle_from_the_leaving_atom": 114}, {"atoms": "Si2–F3", "group": "F", "length_ang": 1.587, "bond_order": 0.66, "charge": -0.57, "hydrogen_bonds_accepted": 0, "angle_from_the_leaving_atom": 110}, {"atoms": "Si2–F4", "group": "F", "length_ang": 1.586, "bond_order": 0.66, "charge": -0.57, "hydrogen_bonds_accepted": 0, "angle_from_the_leaving_atom": 113}, {"atoms": "Si2–F7", "group": "F", "length_ang": 3.276, "bond_order": 0, "charge": -0.67, "hydrogen_bonds_accepted": 3, "angle_from_the_leaving_atom": 68}]}, {"point": "intermediate 1", "what": "an adduct", "molecules": "Si₂H₃OF₄⁻ + NH₄⁺ + 3 H₂O", "free_energy_at_25_C_kJ_per_mol": {"ωB97M-V": -17.6, "PBE0-D3(BJ)": -13.2, "r²SCAN-D4": -17.6, "LC-ωPBE-D3(BJ)": -11.5, "CCSD(T)": -9.3, "ωB97M-V in C-PCM": -19.2}, "energy_without_thermal_terms_by_ωB97M-V_kJ_per_mol": -98.1, "centre": "Si2", "centre's_charge": 2.04, "centre's_neighbours": [{"atoms": "Si2–O5", "group": "O(Si), which leaves", "length_ang": 1.657, "bond_order": 0.68, "charge": -1.01, "hydrogen_bonds_accepted": 1}, {"atoms": "Si2–F1", "group": "F", "length_ang": 1.631, "bond_order": 0.61, "charge": -0.6, "hydrogen_bonds_accepted": 0, "angle_from_the_leaving_atom": 121}, {"atoms": "Si2–F3", "group": "F", "length_ang": 1.677, "bond_order": 0.54, "charge": -0.64, "hydrogen_bonds_accepted": 0, "angle_from_the_leaving_atom": 92}, {"atoms": "Si2–F4", "group": "F", "length_ang": 1.637, "bond_order": 0.59, "charge": -0.59, "hydrogen_bonds_accepted": 0, "angle_from_the_leaving_atom": 119}, {"atoms": "Si2–F7", "group": "F", "length_ang": 1.721, "bond_order": 0.48, "charge": -0.61, "hydrogen_bonds_accepted": 1, "angle_from_the_leaving_atom": 91}]}, {"point": "saddle 1", "what": "Between the two ends of its descents, Si2–O10 forms.", "unstable_mode_per_cm": "96i", "that_mode_mostly_changes": ["Si2–O10"], "free_energy_at_25_C_kJ_per_mol": {"ωB97M-V": -1.8, "PBE0-D3(BJ)": 7.4, "r²SCAN-D4": -1.7, "LC-ωPBE-D3(BJ)": 8.1, "CCSD(T)": 8.0, "ωB97M-V in C-PCM": -5.9}, "energy_without_thermal_terms_by_ωB97M-V_kJ_per_mol": -83.2, "centre": "Si2", "centre's_charge": 2.02, "centre's_neighbours": [{"atoms": "Si2–O5", "group": "O(Si), which leaves", "length_ang": 1.682, "bond_order": 0.64, "charge": -1.01, "hydrogen_bonds_accepted": 1}, {"atoms": "Si2–F1", "group": "F", "length_ang": 1.631, "bond_order": 0.59, "charge": -0.61, "hydrogen_bonds_accepted": 0, "angle_from_the_leaving_atom": 108}, {"atoms": "Si2–F3", "group": "F", "length_ang": 1.698, "bond_order": 0.51, "charge": -0.61, "hydrogen_bonds_accepted": 1, "angle_from_the_leaving_atom": 88}, {"atoms": "Si2–F4", "group": "F", "length_ang": 1.649, "bond_order": 0.58, "charge": -0.6, "hydrogen_bonds_accepted": 0, "angle_from_the_leaving_atom": 147}, {"atoms": "Si2–F7", "group": "F", "length_ang": 1.686, "bond_order": 0.53, "charge": -0.62, "hydrogen_bonds_accepted": 0, "angle_from_the_leaving_atom": 90}, {"atoms": "Si2–O10", "group": "OH₂", "length_ang": 2.894, "bond_order": 0.07, "charge": -0.8, "hydrogen_bonds_accepted": 0, "angle_from_the_leaving_atom": 76}]}, {"point": "intermediate 2", "what": "an adduct", "molecules": "Si₂H₅O₂F₄⁻ + NH₄⁺ + 2 H₂O", "free_energy_at_25_C_kJ_per_mol": {"ωB97M-V": -15.8, "PBE0-D3(BJ)": -4.9, "r²SCAN-D4": -16.8, "LC-ωPBE-D3(BJ)": -8.2, "CCSD(T)": -2.4, "ωB97M-V in C-PCM": -18.1}, "energy_without_thermal_terms_by_ωB97M-V_kJ_per_mol": -107.1, "centre": "Si2", "centre's_charge": 1.97, "centre's_neighbours": [{"atoms": "Si2–O5", "group": "O(Si), which leaves", "length_ang": 1.739, "bond_order": 0.55, "charge": -1.02, "hydrogen_bonds_accepted": 1}, {"atoms": "Si2–F1", "group": "F", "length_ang": 1.713, "bond_order": 0.48, "charge": -0.62, "hydrogen_bonds_accepted": 1, "angle_from_the_leaving_atom": 89}, {"atoms": "Si2–F3", "group": "F", "length_ang": 1.679, "bond_order": 0.53, "charge": -0.64, "hydrogen_bonds_accepted": 0, "angle_from_the_leaving_atom": 95}, {"atoms": "Si2–F4", "group": "F", "length_ang": 1.692, "bond_order": 0.52, "charge": -0.64, "hydrogen_bonds_accepted": 0, "angle_from_the_leaving_atom": 172}, {"atoms": "Si2–F7", "group": "F", "length_ang": 1.698, "bond_order": 0.5, "charge": -0.64, "hydrogen_bonds_accepted": 0, "angle_from_the_leaving_atom": 91}, {"atoms": "Si2–O10", "group": "OH₂", "length_ang": 1.928, "bond_order": 0.37, "charge": -0.7, "hydrogen_bonds_accepted": 0, "angle_from_the_leaving_atom": 87}]}, {"point": "saddle 2", "what": "Between the two ends of its descents, H15 moves from O11 to O5, H16 moves from O10 to O9 and H24 moves from O9 to O11.", "unstable_mode_per_cm": "622i", "that_mode_mostly_changes": ["O9–H24", "O11–H24"], "free_energy_at_25_C_kJ_per_mol": {"ωB97M-V": 18.8, "PBE0-D3(BJ)": 21.7, "r²SCAN-D4": 3.5, "LC-ωPBE-D3(BJ)": 19.9, "CCSD(T)": 40.3, "ωB97M-V in C-PCM": 19.8}, "energy_without_thermal_terms_by_ωB97M-V_kJ_per_mol": -64.3, "centre": "Si2", "centre's_charge": 1.95, "centre's_neighbours": [{"atoms": "Si2–O5", "group": "O(Si), which leaves", "length_ang": 1.793, "bond_order": 0.5, "charge": -0.99, "hydrogen_bonds_accepted": 1}, {"atoms": "Si2–F1", "group": "F", "length_ang": 1.695, "bond_order": 0.5, "charge": -0.65, "hydrogen_bonds_accepted": 0, "angle_from_the_leaving_atom": 90}, {"atoms": "Si2–F3", "group": "F", "length_ang": 1.714, "bond_order": 0.5, "charge": -0.66, "hydrogen_bonds_accepted": 0, "angle_from_the_leaving_atom": 180}, {"atoms": "Si2–F4", "group": "F", "length_ang": 1.704, "bond_order": 0.51, "charge": -0.65, "hydrogen_bonds_accepted": 0, "angle_from_the_leaving_atom": 90}, {"atoms": "Si2–F7", "group": "F", "length_ang": 1.716, "bond_order": 0.48, "charge": -0.64, "hydrogen_bonds_accepted": 0, "angle_from_the_leaving_atom": 90}, {"atoms": "Si2–O10", "group": "OH", "length_ang": 1.812, "bond_order": 0.48, "charge": -0.83, "hydrogen_bonds_accepted": 2, "angle_from_the_leaving_atom": 91}], "other_changing_bonds": [{"atoms": "O5–H15", "length_ang": 1.528, "bond_order": 0.18}, {"atoms": "O9–H16", "length_ang": 1.034, "bond_order": 0.64}, {"atoms": "O9–H24", "length_ang": 1.221, "bond_order": 0.41}, {"atoms": "O10–H16", "length_ang": 1.523, "bond_order": 0.19}, {"atoms": "O11–H15", "length_ang": 1.031, "bond_order": 0.65}, {"atoms": "O11–H24", "length_ang": 1.197, "bond_order": 0.43}]}, {"point": "intermediate 3", "what": "an adduct", "molecules": "Si₂H₅O₂F₄⁻ + NH₄⁺ + 2 H₂O", "free_energy_at_25_C_kJ_per_mol": {"ωB97M-V": 5.6, "PBE0-D3(BJ)": 15.0, "r²SCAN-D4": 4.2, "LC-ωPBE-D3(BJ)": 12.2, "CCSD(T)": 22.0, "ωB97M-V in C-PCM": 0.8}, "energy_without_thermal_terms_by_ωB97M-V_kJ_per_mol": -85.9, "centre": "Si2", "centre's_charge": 1.97, "centre's_neighbours": [{"atoms": "Si2–O5", "group": "OH(Si), which leaves", "length_ang": 1.952, "bond_order": 0.35, "charge": -0.84, "hydrogen_bonds_accepted": 0}, {"atoms": "Si2–F1", "group": "F", "length_ang": 1.711, "bond_order": 0.48, "charge": -0.62, "hydrogen_bonds_accepted": 1, "angle_from_the_leaving_atom": 87}, {"atoms": "Si2–F3", "group": "F", "length_ang": 1.702, "bond_order": 0.5, "charge": -0.62, "hydrogen_bonds_accepted": 0, "angle_from_the_leaving_atom": 82}, {"atoms": "Si2–F4", "group": "F", "length_ang": 1.68, "bond_order": 0.53, "charge": -0.64, "hydrogen_bonds_accepted": 0, "angle_from_the_leaving_atom": 174}, {"atoms": "Si2–F7", "group": "F", "length_ang": 1.694, "bond_order": 0.51, "charge": -0.65, "hydrogen_bonds_accepted": 0, "angle_from_the_leaving_atom": 88}, {"atoms": "Si2–O10", "group": "OH", "length_ang": 1.729, "bond_order": 0.59, "charge": -0.9, "hydrogen_bonds_accepted": 1, "angle_from_the_leaving_atom": 89}]}, {"point": "saddle 3", "what": "Between the two ends of its descents, Si2–O5 breaks.", "unstable_mode_per_cm": "65i", "that_mode_mostly_changes": ["Si2–O5"], "free_energy_at_25_C_kJ_per_mol": {"ωB97M-V": 8.8, "PBE0-D3(BJ)": 15.8, "r²SCAN-D4": 7.3, "LC-ωPBE-D3(BJ)": 17.5, "CCSD(T)": 21.0, "ωB97M-V in C-PCM": 4.6}, "energy_without_thermal_terms_by_ωB97M-V_kJ_per_mol": -75.6, "centre": "Si2", "centre's_charge": 2.03, "centre's_neighbours": [{"atoms": "Si2–O5", "group": "OH(Si), which leaves", "length_ang": 2.778, "bond_order": 0.08, "charge": -0.9, "hydrogen_bonds_accepted": 0}, {"atoms": "Si2–F1", "group": "F", "length_ang": 1.635, "bond_order": 0.58, "charge": -0.61, "hydrogen_bonds_accepted": 0, "angle_from_the_leaving_atom": 175}, {"atoms": "Si2–F3", "group": "F", "length_ang": 1.654, "bond_order": 0.57, "charge": -0.61, "hydrogen_bonds_accepted": 0, "angle_from_the_leaving_atom": 74}, {"atoms": "Si2–F4", "group": "F", "length_ang": 1.695, "bond_order": 0.51, "charge": -0.61, "hydrogen_bonds_accepted": 1, "angle_from_the_leaving_atom": 86}, {"atoms": "Si2–F7", "group": "F", "length_ang": 1.68, "bond_order": 0.54, "charge": -0.63, "hydrogen_bonds_accepted": 0, "angle_from_the_leaving_atom": 81}, {"atoms": "Si2–O10", "group": "OH", "length_ang": 1.692, "bond_order": 0.66, "charge": -0.89, "hydrogen_bonds_accepted": 1, "angle_from_the_leaving_atom": 79}]}, {"point": "the products' complex", "molecules": "SiHOF₄⁻ + SiH₄O + NH₄⁺ + 2 H₂O", "free_energy_at_25_C_kJ_per_mol": {"ωB97M-V": -9.2, "PBE0-D3(BJ)": -6.2, "r²SCAN-D4": -9.6, "LC-ωPBE-D3(BJ)": -2.8, "CCSD(T)": -1.6, "ωB97M-V in C-PCM": -13.3}, "energy_without_thermal_terms_by_ωB97M-V_kJ_per_mol": -89.1, "centre": "Si2", "centre's_charge": 2.04, "centre's_neighbours": [{"atoms": "Si2–O5", "group": "OH(Si), which leaves", "length_ang": 3.73, "bond_order": 0, "charge": -0.92, "hydrogen_bonds_accepted": 1}, {"atoms": "Si2–F1", "group": "F", "length_ang": 1.687, "bond_order": 0.52, "charge": -0.64, "hydrogen_bonds_accepted": 0}, {"atoms": "Si2–F3", "group": "F", "length_ang": 1.692, "bond_order": 0.52, "charge": -0.65, "hydrogen_bonds_accepted": 0}, {"atoms": "Si2–F4", "group": "F", "length_ang": 1.636, "bond_order": 0.6, "charge": -0.6, "hydrogen_bonds_accepted": 0}, {"atoms": "Si2–F7", "group": "F", "length_ang": 1.653, "bond_order": 0.57, "charge": -0.59, "hydrogen_bonds_accepted": 1}, {"atoms": "Si2–O10", "group": "OH", "length_ang": 1.659, "bond_order": 0.71, "charge": -0.89, "hydrogen_bonds_accepted": 1}]}], "barrier": {"at_25_C_kJ_per_mol": {"ωB97M-V": 36.4, "PBE0-D3(BJ)": 35.4, "r²SCAN-D4": 31.1, "LC-ωPBE-D3(BJ)": 39.0, "CCSD(T)": 49.6, "ωB97M-V in C-PCM": 39.0}, "range_over_the_methods_kJ_per_mol": 18.5, "that_range_as_percent_of_ωB97M-V's_barrier": 51, "by_ωB97M-V_it_runs": "from intermediate 1 to saddle 2", "its_parts_by_ωB97M-V_kJ_per_mol": {"energy_in_a_vacuum": 158.9, "the_continuum": -125.1, "zero_point_energy": -6.3, "thermal_enthalpy": -8.1, "minus_T_times_entropy": 17.0}, "the_same_rise_by_the_structures'_B3LYP-D4_kJ_per_mol": 31.3}, "rates": [{"celsius": 25, "barrier_by_ωB97M-V_kJ_per_mol": 36.4, "log10_of_the_rate_per_second_with_1_mol_per_L_of_etchant_with_its_parts_together": {"ωB97M-V": 6.4, "PBE0-D3(BJ)": 6.6, "r²SCAN-D4": 7.3, "LC-ωPBE-D3(BJ)": 6.0, "CCSD(T)": 4.1, "ωB97M-V in C-PCM": 6.0}}, {"celsius": 80, "barrier_by_ωB97M-V_kJ_per_mol": 47.1, "log10_of_the_rate_per_second_with_1_mol_per_L_of_etchant_with_its_parts_together": {"ωB97M-V": 5.9, "PBE0-D3(BJ)": 5.9, "r²SCAN-D4": 6.6, "LC-ωPBE-D3(BJ)": 5.4, "CCSD(T)": 4.8, "ωB97M-V in C-PCM": 5.9}}], "no_reactants'_complex": "By ωB97M-V at 25 °C, the lowest that was found lies above both the separate reactants and a saddle or held point that leads on from it, so it's left out, and the path starts from the separate reactants.", "ways_into_side_wells": [{"from": "the reactants' complex", "to": "an adduct", "point": "held point 2", "what": "No lower saddle was found for this part, in which Si2–O10 forms. In its place this is the structure relaxed with Si2–O10 held apart, from which DFT falls to the bonded side when it's let go.", "force_left_on_that_bond_eV_per_ang": 0.09, "free_energy_at_25_C_kJ_per_mol": {"ωB97M-V": 41.4, "PBE0-D3(BJ)": 40.9, "r²SCAN-D4": 36.5, "LC-ωPBE-D3(BJ)": 46.0, "CCSD(T)": 46.8, "ωB97M-V in C-PCM": 39.3}, "energy_without_thermal_terms_by_ωB97M-V_kJ_per_mol": -28.4, "centre": "Si2", "centre's_charge": 2.13, "centre's_neighbours": [{"atoms": "Si2–O5", "group": "O(Si), which leaves", "length_ang": 1.576, "bond_order": 0.81, "charge": -1.01, "hydrogen_bonds_accepted": 0}, {"atoms": "Si2–F1", "group": "F", "length_ang": 1.587, "bond_order": 0.66, "charge": -0.57, "hydrogen_bonds_accepted": 0, "angle_from_the_leaving_atom": 110}, {"atoms": "Si2–F3", "group": "F", "length_ang": 1.586, "bond_order": 0.66, "charge": -0.56, "hydrogen_bonds_accepted": 0, "angle_from_the_leaving_atom": 113}, {"atoms": "Si2–F4", "group": "F", "length_ang": 1.584, "bond_order": 0.66, "charge": -0.56, "hydrogen_bonds_accepted": 0, "angle_from_the_leaving_atom": 113}, {"atoms": "Si2–O10", "group": "OH₂", "length_ang": 3.367, "bond_order": 0, "charge": -0.84, "hydrogen_bonds_accepted": 0, "angle_from_the_leaving_atom": 75}], "other_imaginary_modes_counted_as_real_per_cm": ["10i"]}, {"from": "an adduct", "to": "an adduct", "point": "saddle 4", "what": "Between the two ends of its descents, H17 moves from O9 to F7 and H20 moves from O10 to O9.", "unstable_mode_per_cm": "250i", "that_mode_mostly_changes": ["O9–H20", "O10–H20"], "free_energy_at_25_C_kJ_per_mol": {"ωB97M-V": 27.3, "PBE0-D3(BJ)": 20.7, "r²SCAN-D4": 11.9, "LC-ωPBE-D3(BJ)": 24.3, "CCSD(T)": 43.4, "ωB97M-V in C-PCM": 26.8}, "energy_without_thermal_terms_by_ωB97M-V_kJ_per_mol": -55.3, "centre": "Si2", "centre's_charge": 2.02, "centre's_neighbours": [{"atoms": "Si2–O5", "group": "O(Si), which leaves", "length_ang": 1.661, "bond_order": 0.67, "charge": -1.02, "hydrogen_bonds_accepted": 1}, {"atoms": "Si2–F1", "group": "F", "length_ang": 1.694, "bond_order": 0.51, "charge": -0.63, "hydrogen_bonds_accepted": 0, "angle_from_the_leaving_atom": 92}, {"atoms": "Si2–F3", "group": "F", "length_ang": 1.682, "bond_order": 0.53, "charge": -0.64, "hydrogen_bonds_accepted": 0, "angle_from_the_leaving_atom": 92}, {"atoms": "Si2–F4", "group": "F", "length_ang": 1.631, "bond_order": 0.62, "charge": -0.59, "hydrogen_bonds_accepted": 0, "angle_from_the_leaving_atom": 121}, {"atoms": "Si2–O10", "group": "OH₂", "length_ang": 1.717, "bond_order": 0.58, "charge": -0.76, "hydrogen_bonds_accepted": 0, "angle_from_the_leaving_atom": 118}], "other_changing_bonds": [{"atoms": "F7–H17", "length_ang": 1.511, "bond_order": 0.17}, {"atoms": "O9–H20", "length_ang": 1.325, "bond_order": 0.32}, {"atoms": "O10–H20", "length_ang": 1.12, "bond_order": 0.51}]}, {"from": "the reactants' complex", "to": "an adduct", "point": "saddle 5", "what": "Between the two ends of its descents, Si2–O10 forms, H16 moves from O10 to O9 and H19 moves from O9 to F7.", "unstable_mode_per_cm": "45i", "that_mode_mostly_changes": ["Si2–O10"], "free_energy_at_25_C_kJ_per_mol": {"ωB97M-V": 58.4, "PBE0-D3(BJ)": 59.8, "r²SCAN-D4": 55.0, "LC-ωPBE-D3(BJ)": 63.1, "CCSD(T)": 68.0, "ωB97M-V in C-PCM": 53.0}, "energy_without_thermal_terms_by_ωB97M-V_kJ_per_mol": -16.7, "centre": "Si2", "centre's_charge": 2.09, "centre's_neighbours": [{"atoms": "Si2–O5", "group": "O(Si), which leaves", "length_ang": 1.59, "bond_order": 0.78, "charge": -1.01, "hydrogen_bonds_accepted": 0}, {"atoms": "Si2–F1", "group": "F", "length_ang": 1.592, "bond_order": 0.65, "charge": -0.57, "hydrogen_bonds_accepted": 0, "angle_from_the_leaving_atom": 118}, {"atoms": "Si2–F3", "group": "F", "length_ang": 1.613, "bond_order": 0.62, "charge": -0.59, "hydrogen_bonds_accepted": 0, "angle_from_the_leaving_atom": 103}, {"atoms": "Si2–F4", "group": "F", "length_ang": 1.593, "bond_order": 0.64, "charge": -0.57, "hydrogen_bonds_accepted": 0, "angle_from_the_leaving_atom": 118}, {"atoms": "Si2–O10", "group": "OH₂", "length_ang": 2.434, "bond_order": 0.16, "charge": -0.74, "hydrogen_bonds_accepted": 1, "angle_from_the_leaving_atom": 84}]}, {"from": "intermediate 3", "to": "an adduct", "point": "saddle 6", "what": "Between the two ends of its descents, Si2–F7 breaks, H19 moves from O9 to F7, H22 moves from O5 to O11 and H24 moves from O11 to O9.", "unstable_mode_per_cm": "194i", "that_mode_mostly_changes": ["Si2–F7", "O9–H19", "F7–H19"], "free_energy_at_25_C_kJ_per_mol": {"ωB97M-V": 34.1, "PBE0-D3(BJ)": 42.1, "r²SCAN-D4": 25.2, "LC-ωPBE-D3(BJ)": 40.4, "CCSD(T)": 54.0, "ωB97M-V in C-PCM": 33.9}, "energy_without_thermal_terms_by_ωB97M-V_kJ_per_mol": -47.1, "centre": "Si2", "centre's_charge": 1.96, "centre's_neighbours": [{"atoms": "Si2–O5", "group": "O(Si), which leaves", "length_ang": 1.724, "bond_order": 0.59, "charge": -1.0, "hydrogen_bonds_accepted": 1}, {"atoms": "Si2–F1", "group": "F", "length_ang": 1.683, "bond_order": 0.52, "charge": -0.64, "hydrogen_bonds_accepted": 0, "angle_from_the_leaving_atom": 89}, {"atoms": "Si2–F3", "group": "F", "length_ang": 1.662, "bond_order": 0.55, "charge": -0.63, "hydrogen_bonds_accepted": 0, "angle_from_the_leaving_atom": 97}, {"atoms": "Si2–F4", "group": "F", "length_ang": 1.691, "bond_order": 0.51, "charge": -0.63, "hydrogen_bonds_accepted": 0, "angle_from_the_leaving_atom": 90}, {"atoms": "Si2–F7", "group": "FH", "length_ang": 2.207, "bond_order": 0.2, "charge": -0.56, "hydrogen_bonds_accepted": 0, "angle_from_the_leaving_atom": 83}, {"atoms": "Si2–O10", "group": "OH", "length_ang": 1.728, "bond_order": 0.61, "charge": -0.88, "hydrogen_bonds_accepted": 1, "angle_from_the_leaving_atom": 165}], "other_changing_bonds": [{"atoms": "F7–H19", "length_ang": 1.122, "bond_order": 0.42}, {"atoms": "O9–H19", "length_ang": 1.23, "bond_order": 0.4}]}], "net_reaction": {"about": "That bond's reaction with the neutral reagent, between separate molecules in the continuum with no explicit water, each at 1 mol/L but for water, which is pure. Against eight measured equilibria, ωB97M-V's net reactions are 28 kJ/mol (109%) too favourable for the four in which HF replaces a borate's OH, and 6 (47%) off on average for the rest. Against the NBS tables (Wagman et al., J. Phys. Chem. Ref. Data 11, Suppl. 2, 1982), ωB97M-V in SMD hydrates a lone HF 14 kJ/mol (43%) too weakly, and a water 4 kJ/mol (16%) too strongly, which by itself makes the side with HF too high.", "smiles": "F + F[Si](F)(F)O[SiH3] >> F[Si](F)(F)F + O[SiH3]", "free_energy_at_25_C_kJ_per_mol": {"ωB97M-V": -10.3, "PBE0-D3(BJ)": -9.0, "r²SCAN-D4": -14.7, "LC-ωPBE-D3(BJ)": -5.9, "CCSD(T)": -10.4, "ωB97M-V in C-PCM": -7.1}, "energy_without_thermal_terms_by_ωB97M-V_kJ_per_mol": -5.2}, "other_saddles_or_held_points": {"about": "These are the structures' own B3LYP-D4 energies, with no thermal terms, above the separate reactants. None is on the paths above.", "list": [{"between": ["the products' complex", "intermediate 2"], "is_a_saddle": true, "energy_kJ_per_mol": -47.8, "changing_bonds_ang": ["Si–O 1.94", "O–H 1.23", "O–H 1.19", "O–H 1.69"]}, {"between": ["an adduct", "an adduct"], "is_a_saddle": true, "energy_kJ_per_mol": -37.7, "changing_bonds_ang": ["Si–F 2.24", "F–H 1.07", "O–H 1.31"]}, {"between": ["intermediate 2", "an adduct"], "is_a_saddle": true, "energy_kJ_per_mol": -33.2, "changing_bonds_ang": ["Si–F 2.87"]}, {"between": ["intermediate 2", "an adduct"], "is_a_saddle": true, "energy_kJ_per_mol": -30.1, "changing_bonds_ang": ["O–H 1.23", "O–H 1.19"]}, {"between": ["intermediate 3", "an adduct"], "is_a_saddle": true, "energy_kJ_per_mol": -28.3, "changing_bonds_ang": ["N–H 1.32", "O–H 1.32", "O–H 1.19", "O–H 1.12"]}, {"between": ["intermediate 2", "an adduct"], "is_a_saddle": true, "energy_kJ_per_mol": -28.1, "changing_bonds_ang": ["Si–F 2.28", "F–H 1.20", "O–H 1.15"]}]}, "starts_in_the_search": 9630, "series": ["Si–OSiH₃, with OH or F on the centre, in which what changes is the number of F groups on the centre", "Si–OSiH₃, with F or OSiH₃ on the centre, in which what changes is the number of OSiH₃ groups on the centre", "SiF₃ bound to another Si through O, in which what changes is the group that leaves", "Si–OSiH₃, with F or CH₃ on the centre, in which what changes is the number of CH₃ groups on the centre", "SiF₃ bound to SiH₃ through a bridge, in which what changes is the bridge", "SiF₃–OSiH₃ with each etchant"], "structures_ang": {"the separate cluster": ["F -0.840 -1.371 2.127", "Si -1.008 -0.107 1.184", "F -0.867 1.173 2.108", "F -2.503 -0.129 0.655", "O 0.038 -0.112 0.014", "Si 1.081 0.096 -1.262", "H 1.416 1.532 -1.351", "H 0.395 -0.367 -2.486", "H 2.287 -0.714 -0.989"], "held point 1": ["F 1.749 -0.797 -2.142", "Si 0.376 -0.076 -2.472", "F 0.411 0.240 -4.027", "F 0.392 1.332 -1.744", "O -0.892 -0.943 -2.124", "Si -1.851 -1.899 -1.151", "F 0.194 -0.742 0.730", "N -0.977 1.583 0.994", "O 1.513 2.960 1.100", "O 2.512 0.416 0.923", "O -0.524 -2.463 2.551", "H -2.503 -1.066 -0.123", "H -1.048 -2.993 -0.574", "H -2.877 -2.459 -2.060", "H -0.169 2.243 1.029", "H -1.576 1.810 0.195", "H -1.528 1.662 1.855", "H -0.582 0.599 0.894", "H 1.736 3.468 0.305", "H 1.973 2.088 0.987", "H 1.653 -0.083 0.820", "H 3.020 0.218 0.123", "H -0.249 -1.824 1.839", "H -0.752 -3.275 2.075"], "intermediate 1": ["F 0.018 -2.640 -2.479", "Si 0.166 -1.358 -1.482", "F 1.820 -1.321 -1.761", "F 0.037 0.162 -2.078", "O 0.389 -1.571 0.146", "Si -0.632 -1.923 1.410", "F -1.544 -1.372 -1.295", "N 1.455 2.045 -0.214", "O -2.854 1.004 -0.839", "O 2.660 -0.174 1.087", "O -1.090 2.133 0.931", "H 0.237 -2.116 2.593", "H -1.388 -3.167 1.136", "H -1.568 -0.805 1.664", "H 1.363 1.829 -1.213", "H 1.999 1.283 0.254", "H 1.941 2.940 -0.102", "H 0.496 2.099 0.214", "H -3.719 0.814 -0.445", "H -2.462 0.126 -1.028", "H 3.517 -0.463 0.738", "H 2.009 -0.812 0.727", "H -1.098 1.565 1.717", "H -1.752 1.723 0.319"], "saddle 1": ["F 0.547 -2.116 -2.524", "Si -0.295 -1.276 -1.407", "F 0.746 0.064 -1.442", "F -1.370 -0.373 -2.273", "O 0.326 -1.655 0.110", "Si -0.039 -2.876 1.169", "F -1.499 -2.442 -1.220", "N 1.712 0.521 1.277", "O -0.260 2.472 0.819", "O -1.930 0.261 0.420", "O 0.262 2.730 -1.839", "H 0.160 -4.204 0.543", "H -1.421 -2.768 1.689", "H 0.912 -2.721 2.297", "H 2.586 0.755 0.793", "H 1.044 1.322 1.200", "H 1.279 -0.314 0.827", "H 1.917 0.326 2.262", "H -0.514 2.895 -2.397", "H -1.408 1.072 0.605", "H -2.580 0.541 -0.240", "H -0.454 3.277 1.321", "H -0.113 2.749 -0.121", "H 0.394 1.760 -1.869"], "intermediate 2": ["F 0.627 0.117 -1.651", "Si -0.319 -1.287 -1.391", "F 0.950 -2.281 -1.857", "F -0.915 -1.150 -2.970", "O 0.120 -1.251 0.291", "Si -0.392 -2.197 1.533", "F -1.354 -2.605 -1.123", "N 1.998 0.623 1.037", "O -1.309 1.742 0.824", "O -1.793 -0.138 -0.915", "O 0.812 2.610 -0.664", "H 0.315 -1.708 2.746", "H -0.046 -3.628 1.340", "H -1.853 -2.082 1.768", "H 1.784 1.512 0.551", "H 1.943 0.760 2.052", "H 1.297 -0.104 0.732", "H 2.945 0.317 0.791", "H 0.984 3.405 -1.191", "H -1.625 0.590 -0.229", "H -2.223 0.277 -1.680", "H -2.052 2.353 0.944", "H -0.610 2.258 0.358", "H 0.717 1.866 -1.295"], "saddle 2": ["F -1.397 1.004 -0.598", "Si -0.293 -0.043 -1.346", "F -1.569 -1.095 -1.797", "F -0.456 0.767 -2.836", "O 1.049 1.054 -0.886", "Si 2.619 0.964 -1.358", "F 0.848 -1.128 -2.029", "N -2.452 -2.308 0.704", "O -0.182 0.491 2.357", "O -0.162 -0.924 0.233", "O 0.623 2.447 1.206", "H 2.776 0.960 -2.834", "H 3.295 2.176 -0.825", "H 3.319 -0.223 -0.801", "H 0.771 1.977 0.300", "H -0.162 -0.142 1.540", "H -3.249 -1.700 0.486", "H -2.498 -3.138 0.103", "H 0.471 0.158 2.995", "H -2.509 -2.599 1.686", "H 0.574 -1.553 0.231", "H -0.087 3.099 1.082", "H -1.545 -1.783 0.518", "H 0.217 1.537 1.869"], "intermediate 3": ["F 1.341 -0.610 -1.348", "Si -0.171 -1.407 -1.436", "F 0.569 -2.814 -0.827", "F 0.104 -1.875 -3.027", "O -0.380 -1.009 0.463", "Si 0.110 -2.027 1.719", "F -1.678 -2.179 -1.381", "N 1.894 1.458 0.382", "O -1.719 1.068 1.216", "O -0.910 0.111 -1.811", "O -0.455 2.477 -0.723", "H 1.577 -2.191 1.699", "H -0.588 -3.326 1.656", "H -0.293 -1.305 2.949", "H 1.107 2.059 0.049", "H 1.854 0.582 -0.177", "H 2.792 1.930 0.240", "H 1.775 1.244 1.378", "H -1.362 1.781 0.634", "H -1.861 0.023 -1.966", "H -0.919 -0.182 0.731", "H -1.477 1.321 2.120", "H -0.691 3.227 -1.287", "H -0.616 1.642 -1.253"], "saddle 3": ["F 2.633 1.543 2.103", "Si 1.748 1.001 0.840", "F 2.754 -0.148 0.205", "F 0.968 -0.245 1.683", "O 0.452 0.004 -1.406", "Si -0.028 1.078 -2.564", "F 2.326 2.087 -0.304", "N -2.035 0.348 1.145", "O -1.210 -1.874 -0.415", "O 0.279 1.838 0.918", "O 0.638 -2.925 1.266", "H 1.183 1.538 -3.281", "H -0.715 2.254 -1.971", "H -0.960 0.424 -3.520", "H -2.860 0.834 0.779", "H -0.187 -0.692 -1.103", "H -2.202 0.101 2.126", "H -1.864 -0.519 0.591", "H 1.402 -3.342 0.840", "H -1.189 0.968 1.073", "H -1.708 -2.483 -0.980", "H -0.595 -2.424 0.134", "H 0.924 -2.009 1.461", "H 0.247 2.643 0.381"], "the products' complex": ["F 1.118 1.944 -1.632", "Si -0.023 2.295 -0.441", "F -1.117 2.681 0.791", "F -0.230 3.786 -1.083", "O 0.371 -1.222 -1.617", "Si 1.972 -1.169 -2.038", "F 1.162 2.138 0.700", "N -0.565 -1.720 1.080", "O 1.256 -0.060 2.473", "O -0.923 0.991 -0.932", "O -2.899 -0.046 0.677", "H 2.183 -0.429 -3.306", "H 2.801 -0.558 -0.969", "H 2.383 -2.582 -2.221", "H -0.199 -1.782 0.111", "H -1.478 -1.227 1.052", "H -0.679 -2.656 1.479", "H 0.112 -1.161 1.651", "H -3.233 0.501 1.406", "H -0.107 -0.360 -1.463", "H 1.321 0.730 1.903", "H 2.155 -0.423 2.498", "H -1.693 0.742 -0.370", "H -3.690 -0.411 0.250"], "held point 2": ["F 2.794 -0.492 1.401", "Si 1.394 -0.952 0.812", "F 1.612 -1.107 -0.751", "F 0.403 0.259 1.058", "O 0.922 -2.287 1.503", "Si -0.075 -3.606 1.710", "F -1.469 0.687 -1.729", "N -1.315 2.502 0.140", "O 0.934 1.313 -2.486", "O -1.576 -1.668 -0.604", "O 1.441 3.043 -0.423", "H -1.415 -3.134 2.114", "H 0.535 -4.419 2.782", "H -0.132 -4.368 0.445", "H -1.525 2.130 1.071", "H -1.925 3.305 -0.042", "H -0.316 2.801 0.096", "H -1.460 1.749 -0.604", "H 1.473 0.515 -2.386", "H 0.009 1.029 -2.235", "H -2.185 -1.563 0.141", "H -1.543 -0.768 -1.029", "H 2.057 2.624 0.196", "H 1.362 2.407 -1.180"], "saddle 4": ["F 0.345 2.570 0.946", "Si -0.250 1.092 1.523", "F -0.727 -0.393 2.152", "F -0.598 1.806 2.948", "O -1.388 1.004 0.315", "Si -1.856 2.091 -0.855", "F 1.372 -1.749 -1.407", "N -1.179 -1.742 -0.728", "O 2.206 0.597 -1.040", "O 1.302 0.430 1.210", "O 1.834 -2.077 1.144", "H -2.315 3.358 -0.240", "H -2.978 1.449 -1.577", "H -0.748 2.353 -1.802", "H -1.801 -1.923 -1.522", "H -1.323 -2.470 -0.020", "H 1.883 -0.330 -1.311", "H -1.407 -0.821 -0.314", "H 1.722 1.233 -1.591", "H 1.751 0.634 0.204", "H 1.444 -0.577 1.340", "H -0.163 -1.749 -1.047", "H 1.694 -2.100 0.157", "H 1.181 -2.689 1.516"], "saddle 5": ["F -0.874 -2.876 -0.113", "Si -1.543 -1.431 -0.078", "F -3.038 -1.830 0.377", "F -1.106 -0.556 1.179", "O -1.771 -0.682 -1.462", "Si -1.210 -0.095 -2.911", "F 2.151 1.428 2.288", "N 1.751 -1.084 2.280", "O 1.293 1.639 -0.140", "O 0.809 -0.937 -0.471", "O -1.358 2.565 -0.026", "H -2.403 0.208 -3.729", "H -0.384 -1.135 -3.565", "H -0.416 1.128 -2.682", "H 0.999 -1.363 2.916", "H 1.042 0.040 -0.442", "H 2.595 -1.616 2.512", "H 1.939 -0.010 2.351", "H 1.627 1.621 0.805", "H 0.387 2.014 -0.089", "H 1.302 -1.333 -1.205", "H -1.811 2.091 0.690", "H 1.467 -1.287 1.305", "H -1.448 3.501 0.211"], "saddle 6": ["F -1.177 -1.733 -0.112", "Si -1.166 -0.131 -0.626", "F -2.207 -0.341 -1.904", "F -0.946 1.531 -0.848", "O 0.290 -0.443 -1.495", "Si 1.278 0.600 -2.295", "F 0.229 0.173 1.058", "N -1.447 2.359 2.039", "O 1.815 -1.522 1.438", "O -2.344 0.274 0.572", "O 1.549 -2.762 -0.839", "H 2.341 -0.227 -2.921", "H 1.927 1.581 -1.390", "H 0.565 1.335 -3.370", "H -1.826 2.408 2.991", "H -1.641 3.243 1.555", "H -1.873 1.545 1.502", "H -0.433 2.213 2.083", "H 0.978 -0.640 1.251", "H 1.532 -2.087 2.176", "H -2.630 -0.489 1.093", "H 1.033 -1.989 -1.186", "H 2.353 -2.800 -1.379", "H 1.798 -2.098 0.605"]}, "run_times": ["search by a learned potential (OrbMol-v2) plus a model of solvation (24 atoms): 558 s on 32 vCPUs (AMD EPYC).", "convergence of saddles, with the descents to their ends, by B3LYP-D4 in C-PCM water, in PySCF, 15 runs (24 atoms): 263 to 974 s each on 8 vCPUs (AMD EPYC, Intel Xeon).", "relaxation of the lowest candidates by B3LYP-D4 in C-PCM water, in PySCF, 5 runs (24 atoms): 367 to 534 s each on 8 vCPUs (AMD EPYC, Intel Xeon).", "vibrations by B3LYP-D4 in C-PCM water, in PySCF, 13 runs (24 atoms): 456 to 915 s each on 16 vCPUs (AMD EPYC, Intel Xeon).", "def2-TZVPD single points in PySCF, in four functionals in SMD water, and in ωB97M-V also in C-PCM and a vacuum, 24 runs (2 to 24 atoms): 11 to 1,014 s each on 4 vCPUs (AMD EPYC, Intel Xeon).", "search by a learned potential (OrbMol-v2) plus a model of solvation, 4 runs (2 to 9 atoms): 11 to 175 s each on 4 vCPUs (AMD EPYC, Intel Xeon).", "relaxation of the lowest candidates by B3LYP-D4 in C-PCM water, in PySCF, 9 runs (2 to 15 atoms): 12 to 224 s each on 4 vCPUs (AMD EPYC, Intel Xeon).", "vibrations by B3LYP-D4 in C-PCM water, in PySCF, 5 runs (2 to 15 atoms): 7 to 250 s each on 4 vCPUs (AMD EPYC).", "search by a learned potential (OrbMol-v2) plus a model of solvation, 2 runs (15 atoms): 243 to 397 s each on 16 vCPUs (AMD EPYC)."]}